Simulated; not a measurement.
{"formula": "Ba2BiVO6", "space_group": "Cmc2_1", "property": "band gap under pressure", "method": {"name": "r²SCAN, from cells of slightly less and more volume with the shape and atoms relaxed, at 0 K", "program": "dft", "known_error": "In our tests of r²SCAN on nine mostly stiff crystals without moments, the gap's dE/d ln V was on average 1.0 eV from the measured one and its dE/dP 7 meV per GPa, though a soft crystal's error per GPa can be many times that."}, "notes": ["The slopes leave out spin–orbit coupling, which can change them.", "The remaining notes are on the crystal's structure and ground state.", "With spin–orbit coupling a gap in r²SCAN is usually too narrow, so it needn't be nearer the real one than the gap without."], "caution": "Some of these results are doubtful; see the notes after them.", "structure": {"cell": {"a": 10.048, "b": 12.805, "c": 5.86}, "sites": [["Ba", "8b", 0.1977, 0.1117, 0], ["Bi", "4a", 0, 0.4232, 0.0227], ["V", "4a", 0, 0.1873, 0.4526], ["O", "4a", 0, 0.062, 0.3463], ["O", "4a", 0, 0.1909, 0.7442], ["O", "8b", 0.1338, 0.4943, 0.7621], ["O", "8b", 0.139, 0.2454, 0.3405]], "relaxed_in": "r²SCAN", "starting_structure": "a calculated one from the Open Quantum Materials Database"}, "values": {"gap_slope_with_pressure_meV_per_GPa": -23.2, "gap_slope_with_log_volume_eV": 0.89, "least_direct_gap_slope_with_log_volume_eV": 0.79, "hydrostatic_bulk_modulus_GPa": 38.2}, "ground_state": {"method": "r²SCAN", "program": "dft", "energy_above_hull_meV_per_atom": 44, "band_gap_eV": 3.28, "band_gap_with_spin_orbit_eV": 3.04, "magnetic_order": "none"}, "notes_on_the_results": {"notes": ["With 2% less and more volume (steps of 0.02 in ln V), and the shape and atoms relaxed, the pressure changes by +0.84 and −0.68 GPa, which is a bulk modulus of 38.2 GPa. Each 1% of volume changes a by 0.21%, b by 0.71% and c by 0.08%.", "The r²SCAN gap changes by −21 meV when squeezed and by +15 meV when stretched, so dE/d ln V is 0.89 eV and dE/dP is −23.2 meV per GPa.", "The least direct gap changes by −19 meV when squeezed and by +13 meV when stretched, so its dE/d ln V is 0.79 eV and its dE/dP is −20.6 meV per GPa.", "A slope of under 1 eV in the volume is within the method's error, so even its sign is unsure.", "The remaining notes are on the crystal's structure and ground state.", "Without spin–orbit coupling, a wide gap in r²SCAN of an oxide of Bi is typically within about 10% of the measured edge of absorption."]}, "run_times": {"this_property": ["r²SCAN relaxation in a fixed cell, 8 runs (20 atoms, 120 k-points): from 15 s (1 step) to 39 s (6 steps) on 16 vCPUs (AMD EPYC), summing to 3.9 min.", "r²SCAN single point with band energies, 3 runs (20 atoms, 32 k-points, bands at 39 k-points): 14 to 15 s each on 16 vCPUs (AMD EPYC), summing to 43 s.", "Together these used 73 vCPU-minutes."]}}